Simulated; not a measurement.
{"formula": "NdGeBO5", "space_group": "P2_1/c", "property": "electric field gradients and quadrupole couplings", "method": {"name": "r²SCAN", "program": "our DFT code", "known_error": "In our tests on 74 crystals, 83 quadrupole couplings of various elements lay typically 10% from the measured ones, and within 25% four times in five, though small ones can be far off."}, "notes": ["The gradients are for atoms at rest. Vzz is the tensor's principal value of largest size. A coupling is the size of eQVzz/h, for the isotope's tabulated quadrupole moment Q (Stone, IAEA, INDC(NDS)-0833, 2021). A site's number counts its element's sites in the structure's order.", "Any hyperfine field from the 4f moments of Nd is left out.", "The remaining notes are on the crystal's structure and ground state.", "Nd is calculated as trivalent, with its 4f electrons held in the core, so their moment and levels are left out. Its PAW file is pslibrary's, regenerated with an added f projector that was set by agreement with VASP.", "The gap in r²SCAN is usually too narrow, but the 4f levels that are left out, above all Pr's and Tb's, can really lie inside a wide gap, and make the real one narrower still."], "caution": "Some of these results are doubtful; see the notes after them.", "structure": {"cell": {"a": 4.974, "b": 7.616, "c": 10.059, "beta": 91.95}, "sites": [["Nd", "4e", 0.0057, 0.1085, 0.18], ["Ge", "4e", 0.4728, 0.7342, 0.5757], ["B", "4e", 0.4553, 0.0963, 0.6689], ["O", "4e", 0.2239, 0.5892, 0.528], ["O", "4e", 0.266, 0.6048, 0.8113], ["O", "4e", 0.2985, 0.1596, 0.7963], ["O", "4e", 0.3323, 0.5794, 0.1495], ["O", "4e", 0.3386, 0.2142, 0.5637]], "relaxed_in": "r²SCAN", "starting_structure": "a measured one from the Crystallography Open Database"}, "values": {"sites": {"Nd": {"Vzz_1e21_V_per_m2": null}, "Ge": {"Vzz_1e21_V_per_m2": -6.96, "asymmetry": 0.53, "isotope": "73Ge", "quadrupole_coupling_size_MHz": 33.0, "highest_NQR_line_MHz": 5.37}, "B": {"Vzz_1e21_V_per_m2": -1.17, "asymmetry": 0.67, "Vzz_axis": "towards a neighbouring O", "isotope": "11B", "quadrupole_coupling_size_MHz": 1.15, "highest_NQR_line_MHz": 0.614}, "O1": {"Vzz_1e21_V_per_m2": 9.38, "asymmetry": 0.16, "isotope": "17O", "quadrupole_coupling_size_MHz": 5.81, "highest_NQR_line_MHz": 1.73}, "O2": {"Vzz_1e21_V_per_m2": 6.33, "asymmetry": 0.21, "isotope": "17O", "quadrupole_coupling_size_MHz": 3.92, "highest_NQR_line_MHz": 1.16}, "O3": {"Vzz_1e21_V_per_m2": 8.28, "asymmetry": 0.74, "isotope": "17O", "quadrupole_coupling_size_MHz": 5.13, "highest_NQR_line_MHz": 1.41}, "O4": {"Vzz_1e21_V_per_m2": 10.2, "asymmetry": 0.74, "isotope": "17O", "quadrupole_coupling_size_MHz": 6.31, "highest_NQR_line_MHz": 1.74}, "O5": {"Vzz_1e21_V_per_m2": 10.1, "asymmetry": 0.81, "isotope": "17O", "quadrupole_coupling_size_MHz": 6.27, "highest_NQR_line_MHz": 1.71}}}, "ground_state": {"method": "r²SCAN", "program": "our DFT code", "energy_above_hull_meV_per_atom": 2, "magnetic_order_without_4f_moments": "none"}, "notes_on_the_results": {"notes": ["In 10²¹ V/m², Vzz comes out as +5.61 (asymmetry 0.26) at Nd. That isn't given as a value, since the 4f electrons are frozen as a round shell, which leaves out their own gradient.", "By Löwdin's projections, B's p orbital along the axis of Vzz holds 0.62 electrons, and the two across it 0.58 each on average. These counts move charge from anions to cations, so they compare only between sites with like neighbours, and to about 0.03 electron. In our tests an imbalance of under 0.2 electron followed the gradient poorly.", "Where the asymmetry is near 1, Vzz's sign and axis say little."]}, "run_times": {"this_property": ["Our DFT code, r²SCAN single point with electric field gradients (32 atoms, 108 k-points): 16 s on 16 vCPUs (AMD EPYC).", "Our DFT code, r²SCAN single point (32 atoms, 108 k-points): 19 s on 16 vCPUs (AMD EPYC).", "Together these used 9.3 vCPU-minutes."]}}